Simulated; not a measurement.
{"series": "Core levels after adsorption of pyridine on the bare (100) faces of group IV", "what_changes": "the crystal", "about": "These values are gathered from the members' own records, and the series may have further members that aren't given here. A pair of members is compared in the methods that have both. The methods disagree on it if two put it in opposite orders, each by more than any stated margin, and it's otherwise too close to tell if one is within that margin. Signs are counted likewise. A percentage is null where the mean size is within the margin. Agreement between methods doesn't show that they're right.", "quantities": [{"quantity": "C 1s binding energy from the clean face's vacuum level, in eV", "methods_and_checks": ["Plane-wave PAW DFT in VASP 6.6.1, as the difference of total energies with and without a core hole, corrected on a surface for the hole's periodic images. Each functional takes the same structure, which r²SCAN+rVV10 in our DFT code relaxed, mostly from a learned potential's proposal. Each element's binding energies are tied to one measured line, so the functionals' agreement on their size shows little, and it's their changes between members that test them. The runs have a frozen core, and on our test molecules r²SCAN's 2p shifts of Al, Si, P and S were on average 6 to 7% larger than all-electron PySCF's, by up to 0.6 eV, and some metals' were off by as large a share or more. A small shift whose initial- and final-state parts nearly cancel can be off by a larger one. A member with unlike atoms of an element gives the sort that its note names. Unless the quantity names an element, that atom can be of another element from one member to the next, as the one that binds comes first. Outside metals each face has its own zero, its vacuum level, so a change of binding energy between faces includes that of their potentials, and spectra wouldn't show it as it stands. Members can differ in their site and coverage, and their own records have the known errors."], "members": [{"member": "bare diamond(100), with symmetric dimers (2×1)", "note": "1s of C in pyridine, bonded to H, N and C, and to C of the surface", "r²SCAN": 290.93, "HSE06": 291.0, "PBEsol": 290.99}, {"member": "bare Si(100), with buckled dimers (p(2×2))", "note": "1s of C in pyridine, bonded to H, N and C; its own record has a doubt. Its energy was slow to settle, probably as electrons drifted into a level that the hole pulls down, so every functional's value may include some or all of that transfer.", "HSE06": 291.09, "PBEsol": 290.79}, {"member": "bare Si₀.₅Ge₀.₅(100), with buckled dimers (p(2×2))", "note": "1s of C in pyridine, bonded to H, N and C; its own record has a doubt. Its energy was slow to settle, probably as electrons drifted into a level that the hole pulls down, so every functional's value may include some or all of that transfer.", "HSE06": 291.04, "PBEsol": 290.77}, {"member": "bare Ge(100), with buckled dimers (p(2×2))", "note": "1s of C in pyridine, bonded to H, N and C; its own record has a doubt. Its energy was slow to settle, probably as electrons drifted into a level that the hole pulls down, so every functional's value may include some or all of that transfer.", "HSE06": 290.8, "PBEsol": 290.5}]}, {"quantity": "shift from free pyridine's C bonded to H, N and C, in eV", "methods_and_checks": ["Plane-wave PAW DFT in VASP 6.6.1, as the difference of total energies with and without a core hole, corrected on a surface for the hole's periodic images. Each functional takes the same structure, which r²SCAN+rVV10 in our DFT code relaxed, mostly from a learned potential's proposal. Each element's binding energies are tied to one measured line, so the functionals' agreement on their size shows little, and it's their changes between members that test them. The runs have a frozen core, and on our test molecules r²SCAN's 2p shifts of Al, Si, P and S were on average 6 to 7% larger than all-electron PySCF's, by up to 0.6 eV, and some metals' were off by as large a share or more. A small shift whose initial- and final-state parts nearly cancel can be off by a larger one. A member with unlike atoms of an element gives the sort that its note names. Unless the quantity names an element, that atom can be of another element from one member to the next, as the one that binds comes first. Outside metals each face has its own zero, its vacuum level, so a change of binding energy between faces includes that of their potentials, and spectra wouldn't show it as it stands. Members can differ in their site and coverage, and their own records have the known errors."], "members": [{"member": "bare diamond(100), with symmetric dimers (2×1)", "note": "1s of C in pyridine, bonded to H, N and C, and to C of the surface; counted from free pyridine's C bonded to H, N and C", "r²SCAN": -0.4, "HSE06": -0.4, "PBEsol": -0.41}, {"member": "bare Si(100), with buckled dimers (p(2×2))", "note": "1s of C in pyridine, bonded to H, N and C; counted from free pyridine's C bonded to H, N and C; its own record has a doubt. Its energy was slow to settle, probably as electrons drifted into a level that the hole pulls down, so every functional's value may include some or all of that transfer.", "HSE06": -0.3, "PBEsol": -0.6}, {"member": "bare Si₀.₅Ge₀.₅(100), with buckled dimers (p(2×2))", "note": "1s of C in pyridine, bonded to H, N and C; counted from free pyridine's C bonded to H, N and C; its own record has a doubt. Its energy was slow to settle, probably as electrons drifted into a level that the hole pulls down, so every functional's value may include some or all of that transfer.", "HSE06": -0.36, "PBEsol": -0.63}, {"member": "bare Ge(100), with buckled dimers (p(2×2))", "note": "1s of C in pyridine, bonded to H, N and C; counted from free pyridine's C bonded to H, N and C; its own record has a doubt. Its energy was slow to settle, probably as electrons drifted into a level that the hole pulls down, so every functional's value may include some or all of that transfer.", "HSE06": -0.59, "PBEsol": -0.89}]}, {"quantity": "N 1s binding energy from the clean face's vacuum level, in eV", "methods_and_checks": ["Plane-wave PAW DFT in VASP 6.6.1, as the difference of total energies with and without a core hole, corrected on a surface for the hole's periodic images. Each functional takes the same structure, which r²SCAN+rVV10 in our DFT code relaxed, mostly from a learned potential's proposal. Each element's binding energies are tied to one measured line, so the functionals' agreement on their size shows little, and it's their changes between members that test them. The runs have a frozen core, and on our test molecules r²SCAN's 2p shifts of Al, Si, P and S were on average 6 to 7% larger than all-electron PySCF's, by up to 0.6 eV, and some metals' were off by as large a share or more. A small shift whose initial- and final-state parts nearly cancel can be off by a larger one. A member with unlike atoms of an element gives the sort that its note names. Unless the quantity names an element, that atom can be of another element from one member to the next, as the one that binds comes first. Outside metals each face has its own zero, its vacuum level, so a change of binding energy between faces includes that of their potentials, and spectra wouldn't show it as it stands. Members can differ in their site and coverage, and their own records have the known errors."], "members": [{"member": "bare diamond(100), with symmetric dimers (2×1)", "note": "1s of N in pyridine, bonded to 2 C; its own record has a doubt. Its energy was slow to settle, probably as electrons drifted into a level that the hole pulls down, so every functional's value may include some or all of that transfer.", "HSE06": 403.86, "PBEsol": 403.86}, {"member": "bare Si(100), with buckled dimers (p(2×2))", "note": "1s of N in pyridine, bonded to 2 C, and to Si of the surface; its own record has a doubt. Its energy was slow to settle, probably as electrons drifted into a level that the hole pulls down, so every functional's value may include some or all of that transfer.", "HSE06": 405.58}, {"member": "bare Si₀.₅Ge₀.₅(100), with buckled dimers (p(2×2))", "note": "1s of N in pyridine, bonded to 2 C, and to Si of the surface; its own record has a doubt. Its energy was slow to settle, probably as electrons drifted into a level that the hole pulls down, so every functional's value may include some or all of that transfer.", "HSE06": 405.48, "PBEsol": 405.25}, {"member": "bare Ge(100), with buckled dimers (p(2×2))", "note": "1s of N in pyridine, bonded to 2 C, and to Ge of the surface; its own record has a doubt. Its energy was slow to settle, probably as electrons drifted into a level that the hole pulls down, so every functional's value may include some or all of that transfer. Its values, but for PBEsol's, are from a second start, which stops sooner, with less transfer of electrons, and where a transfer is real the first may be the better.", "HSE06": 405.14, "PBEsol": 405.01}]}, {"quantity": "shift from free pyridine's N bonded to 2 C, in eV", "methods_and_checks": ["Plane-wave PAW DFT in VASP 6.6.1, as the difference of total energies with and without a core hole, corrected on a surface for the hole's periodic images. Each functional takes the same structure, which r²SCAN+rVV10 in our DFT code relaxed, mostly from a learned potential's proposal. Each element's binding energies are tied to one measured line, so the functionals' agreement on their size shows little, and it's their changes between members that test them. The runs have a frozen core, and on our test molecules r²SCAN's 2p shifts of Al, Si, P and S were on average 6 to 7% larger than all-electron PySCF's, by up to 0.6 eV, and some metals' were off by as large a share or more. A small shift whose initial- and final-state parts nearly cancel can be off by a larger one. A member with unlike atoms of an element gives the sort that its note names. Unless the quantity names an element, that atom can be of another element from one member to the next, as the one that binds comes first. Outside metals each face has its own zero, its vacuum level, so a change of binding energy between faces includes that of their potentials, and spectra wouldn't show it as it stands. Members can differ in their site and coverage, and their own records have the known errors."], "members": [{"member": "bare diamond(100), with symmetric dimers (2×1)", "note": "1s of N in pyridine, bonded to 2 C; counted from free pyridine's N bonded to 2 C; its own record has a doubt. Its energy was slow to settle, probably as electrons drifted into a level that the hole pulls down, so every functional's value may include some or all of that transfer.", "HSE06": -0.75}, {"member": "bare Si(100), with buckled dimers (p(2×2))", "note": "1s of N in pyridine, bonded to 2 C, and to Si of the surface; counted from free pyridine's N bonded to 2 C; its own record has a doubt. Its energy was slow to settle, probably as electrons drifted into a level that the hole pulls down, so every functional's value may include some or all of that transfer.", "HSE06": 0.97, "PBEsol": 0.65}, {"member": "bare Si₀.₅Ge₀.₅(100), with buckled dimers (p(2×2))", "note": "1s of N in pyridine, bonded to 2 C, and to Si of the surface; counted from free pyridine's N bonded to 2 C; its own record has a doubt. Its energy was slow to settle, probably as electrons drifted into a level that the hole pulls down, so every functional's value may include some or all of that transfer.", "HSE06": 0.86, "PBEsol": 0.56}, {"member": "bare Ge(100), with buckled dimers (p(2×2))", "note": "1s of N in pyridine, bonded to 2 C, and to Ge of the surface; counted from free pyridine's N bonded to 2 C; its own record has a doubt. Its energy was slow to settle, probably as electrons drifted into a level that the hole pulls down, so every functional's value may include some or all of that transfer. Its values, but for PBEsol's, are from a second start, which stops sooner, with less transfer of electrons, and where a transfer is real the first may be the better.", "HSE06": 0.53, "PBEsol": 0.33}]}, {"quantity": "shift from free pyridine's C bonded to H and 2 C, in eV", "methods_and_checks": ["Plane-wave PAW DFT in VASP 6.6.1, as the difference of total energies with and without a core hole, corrected on a surface for the hole's periodic images. Each functional takes the same structure, which r²SCAN+rVV10 in our DFT code relaxed, mostly from a learned potential's proposal. Each element's binding energies are tied to one measured line, so the functionals' agreement on their size shows little, and it's their changes between members that test them. The runs have a frozen core, and on our test molecules r²SCAN's 2p shifts of Al, Si, P and S were on average 6 to 7% larger than all-electron PySCF's, by up to 0.6 eV, and some metals' were off by as large a share or more. A small shift whose initial- and final-state parts nearly cancel can be off by a larger one. A member with unlike atoms of an element gives the sort that its note names. Unless the quantity names an element, that atom can be of another element from one member to the next, as the one that binds comes first. Outside metals each face has its own zero, its vacuum level, so a change of binding energy between faces includes that of their potentials, and spectra wouldn't show it as it stands. Members can differ in their site and coverage, and their own records have the known errors."], "members": [{"member": "bare diamond(100), with symmetric dimers (2×1)", "note": "1s of C in pyridine, bonded to H and 2 C, and to C of the surface; counted from free pyridine's C bonded to H and 2 C (the one at 290.70 eV in r²SCAN, 1.39 and 1.39 Å from its heavy neighbours). Of its like atoms that share a line, only the one with the hole gives the shift. They differ in the gas, so a step to another member can include a change of atom.", "r²SCAN": -0.15, "HSE06": -0.12, "PBEsol": -0.19}, {"member": "bare Si(100), with buckled dimers (p(2×2))", "note": "1s of C in pyridine, bonded to H and 2 C; counted from free pyridine's C bonded to H and 2 C (the one at 290.70 eV in r²SCAN, 1.39 and 1.39 Å from its heavy neighbours); its own record has a doubt. Its energy was slow to settle, probably as electrons drifted into a level that the hole pulls down, so every functional's value may include some or all of that transfer. Of its like atoms that share a line, only the one with the hole gives the shift. They differ in the gas, so a step to another member can include a change of atom.", "HSE06": -0.07, "PBEsol": -0.38}, {"member": "bare Si₀.₅Ge₀.₅(100), with buckled dimers (p(2×2))", "note": "1s of C in pyridine, bonded to H and 2 C; counted from free pyridine's C bonded to H and 2 C (the one at 290.70 eV in r²SCAN, 1.39 and 1.39 Å from its heavy neighbours); its own record has a doubt. Its energy was slow to settle, probably as electrons drifted into a level that the hole pulls down, so every functional's value may include some or all of that transfer. Of its like atoms that share a line, only the one with the hole gives the shift. They differ in the gas, so a step to another member can include a change of atom.", "HSE06": -0.16, "PBEsol": -0.46}, {"member": "bare Ge(100), with buckled dimers (p(2×2))", "note": "1s of C in pyridine, bonded to H and 2 C; counted from free pyridine's C bonded to H and 2 C (the one at 290.70 eV in r²SCAN, 1.39 and 1.39 Å from its heavy neighbours); its own record has a doubt. Its energy was slow to settle, probably as electrons drifted into a level that the hole pulls down, so every functional's value may include some or all of that transfer. Of its like atoms that share a line, only the one with the hole gives the shift. They differ in the gas, so a step to another member can include a change of atom.", "HSE06": -0.29, "PBEsol": -0.51}]}, {"quantity": "shift from the substrate's own line, of a surface atom that the species has changed, in eV", "methods_and_checks": ["Plane-wave PAW DFT in VASP 6.6.1, as the difference of total energies with and without a core hole, corrected on a surface for the hole's periodic images. Each functional takes the same structure, which r²SCAN+rVV10 in our DFT code relaxed, mostly from a learned potential's proposal. Each element's binding energies are tied to one measured line, so the functionals' agreement on their size shows little, and it's their changes between members that test them. The runs have a frozen core, and on our test molecules r²SCAN's 2p shifts of Al, Si, P and S were on average 6 to 7% larger than all-electron PySCF's, by up to 0.6 eV, and some metals' were off by as large a share or more. A small shift whose initial- and final-state parts nearly cancel can be off by a larger one. A member with unlike atoms of an element gives the sort that its note names. Unless the quantity names an element, that atom can be of another element from one member to the next, as the one that binds comes first. Outside metals each face has its own zero, its vacuum level, so a change of binding energy between faces includes that of their potentials, and spectra wouldn't show it as it stands. Members can differ in their site and coverage, and their own records have the known errors."], "members": [{"member": "bare diamond(100), with symmetric dimers (2×1)", "note": "1s of surface C bonded to 3 C, and to C of the species", "r²SCAN": -0.66, "HSE06": -0.61, "PBEsol": -0.61}, {"member": "bare Si(100), with buckled dimers (p(2×2))", "note": "2p3/2 of surface Si bonded to 3 Si, and to N of the species", "HSE06": 0.72, "PBEsol": 0.64}, {"member": "bare Si₀.₅Ge₀.₅(100), with buckled dimers (p(2×2))", "note": "2p3/2 of surface Si bonded to 2 Si and Ge, and to N of the species", "r²SCAN": 0.57, "HSE06": 0.6, "PBEsol": 0.51}, {"member": "bare Ge(100), with buckled dimers (p(2×2))", "note": "3d5/2 of surface Ge bonded to 3 Ge, and to N of the species", "r²SCAN": 0.36, "HSE06": 0.4, "PBEsol": 0.32}]}]}